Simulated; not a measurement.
{"formula": "Zr2Mn3Ni", "space_group": "R-3m", "property": "relaxed structure and formation energy", "method": {"name": "r²SCAN", "program": "dft", "known_error": "On magnetic metals in our tests, it missed measured formation enthalpies by 0.08 eV per atom and volumes by 2% on average. Its competing phases and elements may have used one too. Put on one zero, their energies agreed within 0.13 meV per atom in nine of ten, but about one magnetic run in fifty ended in another state."}, "notes": ["A learned potential took the relaxation's first steps, and DFT finished it. No distortion of lower symmetry was looked for, except any that an order of spins or orbitals brings, so the crystal may be unstable against one.", "The hull is built from a list of measured and predicted phases of these elements, in the same method. Most of those were relaxed by a learned potential and then loosely by DFT, which in a few left the potential's cell as it was.", "In our tests the cohesive energies of 22 transition metals missed by 0.4 eV per atom on average, and a compound carries its elements' errors in proportion.", "The states at the Fermi level are averaged over about 0.1 eV.", "r²SCAN can give a metal moments that are too large, or that the real one lacks, and can choose the wrong order.", "r²SCAN's large moments on Mn made several metals' volumes over 5% too large in our tests."], "caution": "Some of these results are doubtful; see the notes after them.", "structure": {"cell": {"a": 5.222, "c": 12.182}, "sites": [["Zr", "6c", 0, 0, 0.3739], ["Mn", "9d", 0.5, 0, 0.5], ["Ni", "3a", 0, 0, 0]], "relaxed_in": "r²SCAN", "before_relaxation": {"source": "a calculated one from the Alexandria database", "space_group": "R-3m", "cell": {"a": 4.81, "c": 12.794}, "sites": [["Zr", "6c", 0, 0, 0.3798], ["Mn", "9d", 0.5, 0, 0.5], ["Ni", "3a", 0, 0, 0]]}}, "values": {"formation_energy_eV_per_atom": -0.247, "energy_above_hull_meV_per_atom": 0, "cohesive_energy_eV_per_atom": 4.53, "band_gap_eV": 0.0, "states_at_fermi_level_per_eV_per_atom": 0.55, "unenhanced_sommerfeld_coefficient_mJ_per_K2_per_mol_of_atoms": 1.3, "density_g_per_cm3": 7.03, "volume_Å3_per_atom": 15.98, "magnetic_order": "ferrimagnetic", "kind_of_order_is_decided_in_this_method": true, "net_moment_μB_per_formula_unit": 7.37, "dimensions_of_bonding": 3, "is_polar": false, "nearest_neighbours_Å": {"Mn–Ni": 2.53, "Zr–Mn": 2.94}, "neighbours": {"Zr": "9 Mn (3 at 2.94 and 6 at 3.03 Å), 3 Ni at 3.06 Å and 4 Zr (1 at 3.07 and 3 at 3.17 Å)", "Mn": "2 Ni at 2.53 Å, 4 Mn at 2.61 Å and 6 Zr (2 at 2.94 and 4 at 3.03 Å) [icosahedron]", "Ni": "6 Mn at 2.53 Å and 6 Zr at 3.06 Å [icosahedron]"}, "lowest_mixture_of_other_formulas": [{"formula": "ZrMn2", "space_group": "P6_3/mmc", "share_of_atoms": 0.667, "formation_energy_eV_per_atom": -0.171, "structure_is_from": "the Materials Project"}, {"formula": "ZrNi", "space_group": "Cmcm", "share_of_atoms": 0.222, "formation_energy_eV_per_atom": -0.456, "structure_is_from": "the Materials Project"}, {"formula": "MnNi", "space_group": "Pm-3m", "share_of_atoms": 0.111, "formation_energy_eV_per_atom": -0.292, "structure_is_from": "the Materials Project"}], "energy_above_that_mixture_meV_per_atom": 0}, "notes_on_the_results": {"notes": ["The formation energy is relative to ω-Zr (lower in r²SCAN than its usual form), antiferromagnetic δ-Mn (lower in r²SCAN than its usual form) and ferromagnetic fcc Ni.", "Learned potentials relaxed some other structures of this formula and put them higher, and DFT didn't calculate them, so one may still be lower. The nearest is in space group P6_3/mmc, and is estimated to lie about 20 meV per atom higher.", "The relaxed crystal is itself among the listed phases, one from Alexandria."]}, "run_times": {"relaxation_and_ground_state": ["The learned potential PET-OMat, first guess at the structure, which DFT may not use (6 atoms): 8 s on 4 vCPUs (Intel Xeon).", "r²SCAN single point, 3 runs (6 atoms, spin-polarised): from 18 s (5×5×5 k-mesh) to 26 s (8×8×8 k-mesh, light settings) on 4 vCPUs (Intel Xeon), summing to 67 s.", "r²SCAN relaxation, 4 runs (spin-polarised): from 19 s (6 atoms, 432 k-points, 4 steps) to 3.2 min (12 atoms, 192 k-points, 7 steps) on 4 vCPUs (Intel Xeon), summing to 4.9 min.", "r²SCAN single point, 14 runs (spin-polarised): from 8 s (6 atoms, 8×8×8 k-mesh, light settings) to 2.0 min (12 atoms, 256 k-points, light settings) on 4 vCPUs, summing to 9.2 min.", "r²SCAN single point (12 atoms, 500 k-points, spin-polarised): 36 s on 16 vCPUs (AMD EPYC).", "r²SCAN single point with band energies (6 atoms, 1,024 k-points, bands at 247 k-points, spin-polarised): 10 s on 16 vCPUs (AMD EPYC).", "Together these used 74 vCPU-minutes."]}}